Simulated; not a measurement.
{"formula": "Cs3Cd2Br3Cl4", "space_group": "Immm", "property": "effective masses", "method": {"name": "r²SCAN+rVV10 without spin–orbit coupling or phonons, as the bare bands' conductivity masses, averaged over each edge's carriers at 300 K", "program": "The DFT code and BoltzTraP2 26.3.1", "known_error": "In our tests against HSE06 with spin–orbit coupling, r²SCAN's mean masses were 8% off for the electrons of 12 semiconductors and 13% off for the holes of nine, which were mostly too light."}, "notes": ["A carrier's mass is the harmonic mean over directions.", "The distance to the next band is the least at one k-point, among the states within 0.1 eV of the edge.", "Values are capped at 50 mₑ. A heavier mass is only rough, and the interpolation's noise can make it far too light.", "Coordinates of k are in the reciprocal axes of the conventional cell.", "The remaining notes are on the crystal's structure and ground state.", "The gap of a halide in r²SCAN+rVV10 is typically 25 to 35% too narrow, by our tests."], "caution": "Some of these results are doubtful; see the notes after them.", "values": {"electron_mass_mₑ": 0.45, "electron_masses_by_direction_mₑ": {"along b": 0.29, "along a": 0.35, "along c": 2.6}, "electron_density_of_states_mass_mₑ": 0.56, "effective_density_of_conduction_states_at_300_K_per_cm3": 1e+19, "conduction_bottom_at": "Γ", "distance_to_the_next_conduction_band_eV": 1.31, "hole_mass_mₑ": 2.3, "hole_masses_by_direction_mₑ": {"along b": 0.78, "along a": 28, "along c": "over 50"}, "hole_density_of_states_mass_mₑ": 7.3, "effective_density_of_valence_states_at_300_K_per_cm3": 5e+20, "valence_top_at": "zone-boundary point k = (0.5, 0.5, 0)", "distance_to_the_next_valence_band_eV": 0.0}, "structure": {"cell": {"a": 5.252, "b": 5.459, "c": 27.812}, "sites": [["Cs", "2a", 0, 0, 0], ["Cs", "4i", 0, 0, 0.1835], ["Cd", "4i", 0, 0, 0.3991], ["Br", "2c", 0.5, 0.5, 0], ["Br", "4j", 0.5, 0, 0.0947], ["Cl", "4i", 0, 0, 0.3066], ["Cl", "4j", 0.5, 0, 0.4024]], "relaxed_in": "r²SCAN+rVV10", "starting_structure": "a calculated one from the Alexandria database"}, "ground_state": {"method": "r²SCAN+rVV10", "program": "dft", "energy_above_hull_meV_per_atom": 24, "magnetic_order": "none"}, "notes_on_the_results": {"notes": ["Holes, whose edge lies at the zone-boundary point k = (0.5, 0.5, 0): 0.78 mₑ along b, 27.5 along a and 170 along c, with a harmonic mean of 2.26. Their density-of-states mass, with all bands and valleys, is 7.33 mₑ. At the edge's own wavevector, the next band lies 0.08 eV lower. Among the states within 0.1 eV of the edge, that vertical distance falls to zero.", "A check of the slopes at some points suggests that the interpolation makes the holes about 8% too heavy."]}, "run_times": {"this_property": ["r²SCAN+rVV10 single point with band energies, 6 runs (12 atoms, 25 k-points): from 9 s (bands at 33 k-points) to 38 s (bands at 320 k-points) on 16 vCPUs (Intel Xeon), summing to 1.9 min.", "r²SCAN+rVV10 single point with band energies (12 atoms, 25 k-points, bands at 1 k-point): 6 s on 4 vCPUs (Intel Xeon).", "BoltzTraP2, band interpolation and Boltzmann transport (12 atoms, 8 bands, 689 irreducible k-points): 14 s on 4 vCPUs (Intel Xeon).", "Together these used 33 vCPU-minutes."]}}